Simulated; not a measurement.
{"material": "amorphous Zr₃₇La₃₁Al₂₅Si₇ oxide", "nominal_atomic_percent": {"Al": 9.19, "La": 11.4, "O": 63.24, "Si": 2.57, "Zr": 13.6}, "how_its_cells_were_made": "The learned potential PET-MAD-S 1.6 cooled 6 melts of about 99 atoms (starting temperature 3900 to 4300 K) at 86 to 96 K/ps, with its pressure corrected to DFT's, to 45% of their starting temperature, and then to 300 K in a few ps. VASP, in r²SCAN+rVV10 without spin, then relaxed each glass's atoms and volume at 0 K. Springs kept the hot anions from pairing. So fast a quench leaves more disorder than a real glass has, and the composition may really crystallise or unmix.", "cell": "Number 5 of 6. One cell's values scatter about the glass's.", "atoms_in_the_cell": {"Al": 9, "La": 11, "O": 62, "Si": 3, "Zr": 13}, "structure": {"method": "A learned potential's quench, last relaxed in r²SCAN+rVV10 by our DFT code.", "cubic_cell_side_angstrom": 10.974, "positions_angstrom": {"Al": [[8.59, 0.72, 4.88], [7.73, 10.51, 2.13], [3.3, 6.73, 1.73], [6.51, 1.46, 10.83], [4.22, 10.77, 9.96], [3.55, 5.94, 9.43], [3.65, 8.3, 7.77], [3.03, 9.13, 4.8], [6.22, 6.31, 1.71]], "La": [[1.73, 8.51, 10.5], [6.99, 3.32, 5.93], [7.12, 4.46, 10.08], [1.11, 6.81, 6.32], [3.94, 2.82, 7.68], [0.67, 0.25, 7.76], [6.44, 8.42, 10.13], [0.2, 4.49, 2.01], [0.48, 4.77, 9.46], [2.88, 1.78, 3.95], [6.29, 8.87, 5.43]], "O": [[3.0, 6.35, 0.05], [0.05, 6.79, 10.97], [3.0, 1.82, 1.59], [10.53, 9.37, 6.31], [4.97, 7.56, 1.42], [9.08, 4.48, 8.56], [0.42, 9.21, 8.81], [7.41, 6.53, 0.38], [10.03, 6.85, 7.7], [9.39, 10.95, 8.35], [2.95, 0.92, 9.4], [2.57, 8.47, 1.95], [1.53, 6.41, 2.53], [8.01, 8.95, 1.34], [1.79, 1.96, 6.37], [6.51, 6.5, 3.41], [4.85, 2.82, 2.82], [1.42, 8.52, 4.32], [8.27, 8.01, 4.94], [9.88, 4.0, 0.07], [5.98, 1.63, 7.26], [0.86, 0.42, 3.72], [5.88, 4.65, 1.21], [5.84, 4.42, 7.85], [5.14, 7.57, 7.22], [0.09, 2.0, 1.37], [2.98, 4.39, 8.95], [0.25, 2.04, 9.54], [6.17, 5.86, 5.87], [3.95, 9.23, 9.18], [4.57, 3.6, 5.36], [4.18, 10.21, 0.62], [9.61, 1.87, 5.78], [7.29, 9.28, 8.09], [7.67, 4.15, 3.75], [5.28, 6.29, 9.27], [5.16, 2.66, 10.65], [6.51, 0.72, 1.49], [3.81, 5.28, 2.6], [8.85, 8.22, 9.95], [10.83, 8.68, 2.3], [10.43, 6.85, 4.56], [7.5, 6.46, 7.99], [6.42, 9.79, 3.24], [5.96, 0.08, 9.74], [1.95, 3.76, 0.4], [3.09, 6.03, 5.63], [2.55, 7.07, 8.45], [8.83, 5.07, 6.02], [7.73, 2.79, 0.75], [9.28, 6.04, 2.34], [7.71, 10.77, 6.05], [1.11, 10.69, 0.5], [3.64, 10.53, 3.94], [0.95, 3.5, 4.03], [7.8, 1.82, 9.54], [9.12, 10.57, 3.56], [0.59, 4.6, 7.03], [9.06, 0.41, 1.07], [7.35, 1.62, 4.07], [4.28, 8.07, 4.15], [2.86, 9.2, 6.52]], "Si": [[5.92, 6.09, 7.56], [1.25, 7.95, 2.79], [8.91, 5.69, 7.53]], "Zr": [[10.04, 8.83, 4.54], [6.79, 2.76, 2.53], [7.36, 0.36, 8.04], [1.76, 1.64, 0.04], [10.86, 0.08, 2.11], [9.51, 2.04, 10.81], [4.01, 3.63, 1.14], [9.42, 8.87, 8.21], [0.25, 3.12, 5.79], [4.65, 9.5, 2.4], [9.26, 7.45, 0.84], [4.56, 5.51, 4.57], [8.37, 6.03, 4.16]]}}, "density": {"method": "The volume that VASP's r²SCAN+rVV10 gave after the learned potential's quench.", "known_error": "It was 4% from the measured density (root mean square) in 45 oxide glasses and dense films.", "g_per_cm3": 5.07}, "thermal_conductivity": {"method": "Calculated by the harmonic theory of Allen and Feldman, in r²SCAN+rVV10 without spin, by our plane-wave PAW DFT code. That relaxed the cell's atoms again at its volume, to 0.003 eV/Å, and found its force constants by perturbation theory, at 500 eV and Γ. They were interpolated to 4×4×4 wavevectors, with the long-ranged forces of the Born charges. A mode's diffusivity sums its couplings to the others by the heat flux, and we gave that sum's delta function a Gaussian's standard deviation of 1.1 meV, which is four spacings of the lower half of the modes. The modes have Bose–Einstein statistics, and the structure is frozen at every temperature. Anharmonicity, the long free paths of sound waves, any electrons' heat and a film's interfaces are left out.", "known_error": "It usually reads low, and it failed its check on films. For about 55 bulk oxide glasses at room temperature, it gave a median 0.8 of the measured value, and 0.65 to 1.1 for eight in ten. About a quarter of those were measured as diffusivities, which we multiplied by our own heat capacities. For 19 oxide and nitride films the median was 0.8 too, but that range was 0.5 to 1.6, and it predicted the changes between one laboratory's films no better than assuming none. In–Zn and In–Ga–Zn oxides read 0.45 to 0.75, and no oxide of Hf or Zr could be checked. Other temperatures are nearly unchecked, and the cold values can be much lower still, as Si₃N₄'s was at 100 K.", "at_300_k_w_per_m_k": 0.831, "along_x_y_and_z_at_300_k_w_per_m_k": [0.817, 0.808, 0.867], "by_temperature_w_per_m_k": {"100 K": 0.411, "150 K": 0.575, "200 K": 0.691, "250 K": 0.773, "300 K": 0.831, "400 K": 0.903, "500 K": 0.943, "600 K": 0.967}}, "dielectric_response": {"method": "Perturbation theory in r²SCAN+rVV10 by our DFT code, on a shifted 2×2×2 mesh, with the ions' part from the harmonic modes at Γ. One soft mode can dominate that part in a cell.", "known_error": "These weren't themselves checked against measurements. In 356 oxide cells both constants were a median 2% above those of a method in VASP, whose static constant erred by about 25% against measured oxides. That one was 1.6 to 1.8 times too high for five of nine films with much La or Zr, and only 0.4 to 0.6 of the four highest measured constants, those of Nb₂O₅, SrTa₂O₆, LaLuO₃ and a bismuth borate.", "electronic_dielectric_constant": 3.89, "static_dielectric_constant": 19.4, "mean_born_charges_e": {"Al": 2.84, "La": 4.22, "O": -2.31, "Si": 3.32, "Zr": 4.72}}, "run_times": ["r²SCAN+rVV10 relaxation, perturbation theory with a field and Allen–Feldman sums in our DFT code (98 atoms): 493 s on 16 vCPUs (AMD EPYC)."]}